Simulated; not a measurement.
{"material": "amorphous SiO₂/largely crystalline HfO₂ with an oxide layer of 50% Ge and 50% La, at 3.6×10¹⁴ cations/cm²", "family": "thinner and thicker dipole layers between amorphous silica and largely crystalline hafnia", "design": {"dopant": "La", "codopant": "Ge", "share": 50, "cations": 4}, "added_cations_1e14_per_cm2": {"Ge": 1.81, "La": 1.81}, "method": "Learned potentials made this structure. NEP89 quenched the two films, and PET-MAD relaxed them, and then, with every mass set to 25 u, melted the middle of the stack at 5000 K, held it at 3200 K for 4.5 ps, cooled it to 1400 K in 9 ps and then to 100 K, and relaxed it. r²SCAN at 500 eV (PAW, Γ point, dipole correction) then relaxed it for up to 12 steps, towards 0.12 eV/Å. Atoms tagged 0 stayed where the potentials put them, and those tagged 2 moved as one body. The undoped stacks' and crystalline oxides' values were calculated beforehand in the DFT code, with the same PAW files. A threshold shift is the vacuum step of a blank, which is the same stack with a layer of HfO₂, less this stack's. The blank's layer has as many cations as this one. What HSE06 adds to the blank is taken from a blank with eight. No cell was tested for whether bonds still join the silica to the hafnia.", "check_against_measurements": "At this dose the method failed its check. With La, Al and Y, mean shifts from the blank were 0.165 V off, where predicting no shift gives 0.166, though the three came out in the measured order. From the stack with no layer, which wasn't the check's zero, they were 0.05 V off. The measured values were interpolated or scaled from other doses, and the other elements and quantities are unchecked at this one. No measured shift was compared for Ge. Measured with La alone, in other stacks: −55 mV for each 10¹⁴/cm² (Suarez-Segovia et al., IEEE Electron Device Letters), and −0.35 V from a cap of unknown dose (Sato et al., VLSI Symposium 2008).", "limits": "There is no silicon channel, gate metal or fixed charge, and the layer was put at the interface by hand. The potentials have no explicit long-range electrostatics. PET-MAD's energies favour large dipoles more than r²SCAN's do, so it probably exaggerates differences between layers. The slab's free faces can set its gap. The melt's height is fixed by an assumed volume for each oxide, which the added thickness mostly repeats.", "note": "This is one small glass. Its step scatters from glass to glass by 0.6 to 1.2 V, depending on the layer, so only the mean of many is a prediction. A state's shares are as the DFT code divides it among the atoms, and another division would give other shares.", "zero_of_the_shifts": "The blank only adds HfO₂ to HfO₂, which should shift nothing, yet its vacuum step lies 0.21 ± 0.05 V from that of the stack with no layer, for an unknown cause. So the zero of these shifts is unsure by about that much, and those from the blank were mostly more negative than the measured ones.", "threshold_shift_of_all_cells_V": {"mean": -0.225, "standard_error": 0.069, "cells": 127, "mean_from_the_stack_with_no_layer": -0.007}, "r2SCAN": {"vacuum_step_hafnia_less_silica_eV": -0.962, "slab_gap_eV": 4.309, "highest_filled_state_shares": {"Si": 0.01, "O": 0.94, "Hf": 0.02, "La": 0.02, "Ge": 0.0}, "lowest_empty_state_shares": {"Si": 0.01, "O": 0.48, "Hf": 0.35, "La": 0.02, "Ge": 0.15}, "threshold_shift_V": -0.583, "largest_force_left_eV_per_angstrom": 0.765, "dopants": {"Ge": {"effective_coordination_number": 4.23, "oxygen_bond_angstrom": 1.779, "share_of_its_oxygens_on_Si": 0.22, "share_of_its_oxygens_on_Hf": 0.89}, "La": {"effective_coordination_number": 5.2, "oxygen_bond_angstrom": 2.465, "share_of_its_oxygens_on_Si": 0.67, "share_of_its_oxygens_on_Hf": 0.5}}, "Si_O_Si_bridges": 43, "oxygens_on_one_Si": 10, "O_O_bonds": 0}, "structure_from_the_learned_potentials": {"cell_angstrom": [10.5, 10.5, 28.0], "elements": "Si O Si Si Si O O O O Si O O Si O O O O O Si O O Si O O Si Si O Si O Si O O O O Si O O Si O Si O O O Si Si O Si Si Si O Si O O O Si O O O O O O O O Si O O O O O Si O O O Hf Hf Hf Hf Hf Hf O Hf O Hf O O O O O Hf Hf O O O O Hf O O O Hf O O O O O Hf O O O O Hf Hf Hf Hf O O O O O O O O Hf O Hf O O O Hf O O O O Hf O O O O Hf O Hf O O Hf O La O Ge O O Ge La O O O O", "tags": "11110110001110111110001100100110001001000111100100111100011001000011011112122121111121212221122221111212121121221211221111211221112211222222122211111111111", "positions_angstrom": [[0.046, 7.847, 11.502], [3.058, 6.147, 16.857], [6.116, 7.62, 11.563], [2.148, 7.088, 9.526], [8.864, 7.868, 6.416], [0.24, 4.605, 14.413], [10.142, 9.083, 12.437], [5.533, 2.681, 6.754], [7.373, 4.471, 6.114], [2.384, 2.802, 8.969], [5.007, 10.484, 13.407], [9.636, 4.418, 10.327], [6.251, 4.658, 11.479], [10.433, 10.126, 8.644], [4.91, 10.315, 10.754], [8.601, 1.361, 9.798], [9.451, 7.692, 10.299], [3.292, 1.697, 9.76], [8.063, 7.407, 9.463], [9.747, 3.645, 5.465], [7.304, 3.575, 8.558], [9.928, 2.061, 5.845], [6.767, 6.16, 11.952], [0.096, 6.564, 12.515], [4.35, 5.27, 8.873], [6.373, 3.944, 7.264], [1.371, 5.702, 9.806], [0.784, 9.171, 7.632], [3.167, 4.187, 8.754], [0.717, 4.424, 10.547], [4.541, 7.637, 11.815], [6.188, 0.344, 5.735], [8.029, 0.079, 7.58], [1.421, 7.861, 8.318], [0.984, 5.435, 13.263], [2.064, 2.247, 7.506], [4.922, 0.519, 8.087], [7.333, 1.988, 10.645], [10.311, 8.581, 6.495], [8.949, 4.845, 6.246], [3.718, 6.763, 8.953], [6.468, 9.486, 16.603], [6.735, 8.942, 12.37], [8.541, 4.531, 9.133], [4.717, 0.966, 9.614], [1.906, 10.106, 6.949], [2.13, 1.106, 6.372], [9.444, 4.259, 15.334], [5.07, 1.144, 6.587], [5.334, 5.141, 7.605], [5.889, 10.33, 12.082], [10.14, 3.524, 16.699], [5.917, 1.98, 9.886], [7.718, 5.846, 9.49], [7.746, 10.481, 5.974], [3.649, 1.097, 5.789], [9.071, 6.394, 5.741], [5.163, 4.895, 10.269], [7.474, 3.576, 11.033], [9.815, 1.931, 7.474], [0.899, 1.515, 5.374], [7.052, 1.012, 11.96], [9.45, 4.824, 7.803], [9.256, 0.728, 8.413], [8.181, 7.773, 7.901], [7.981, 8.925, 5.535], [5.79, 3.918, 12.817], [5.668, 2.116, 15.326], [8.751, 1.072, 5.257], [10.199, 9.312, 14.109], [6.714, 8.036, 10.075], [1.106, 3.017, 9.871], [1.704, 9.085, 19.038], [6.988, 9.168, 22.314], [6.368, 3.828, 14.736], [8.738, 6.584, 21.215], [5.236, 1.332, 21.212], [3.464, 4.935, 18.602], [5.236, 6.582, 21.216], [9.503, 0.239, 14.392], [6.876, 5.176, 18.489], [1.279, 9.092, 14.411], [8.978, 7.405, 16.691], [5.31, 9.093, 18.825], [1.735, 10.463, 22.683], [5.191, 3.851, 18.917], [10.491, 5.175, 20.735], [1.781, 6.317, 19.123], [10.488, 9.171, 22.314], [1.736, 6.582, 21.219], [10.484, 10.425, 20.73], [1.803, 1.098, 19.096], [6.551, 4.022, 16.865], [3.485, 10.42, 20.728], [10.488, 3.919, 22.316], [6.988, 2.445, 20.924], [1.735, 2.769, 22.74], [5.073, 6.37, 18.826], [5.292, 7.933, 17.127], [3.402, 1.05, 17.116], [8.74, 6.214, 19.032], [8.738, 8.02, 22.742], [10.428, 1.174, 17.313], [5.236, 10.461, 22.685], [7.003, 10.272, 18.512], [10.488, 7.701, 20.924], [1.554, 3.787, 18.736], [7.495, 1.399, 17.102], [8.735, 10.461, 22.689], [3.5, 10.194, 18.632], [8.738, 1.333, 21.214], [3.488, 9.168, 22.313], [10.385, 10.054, 18.627], [1.737, 8.022, 22.743], [5.304, 1.124, 18.932], [8.59, 9.031, 18.375], [6.989, 10.418, 20.729], [3.486, 7.695, 20.927], [3.376, 8.769, 17.167], [0.15, 8.776, 17.065], [2.318, 6.167, 13.924], [5.164, 2.477, 17.339], [10.487, 2.453, 20.921], [1.782, 2.243, 17.478], [0.17, 6.275, 17.114], [6.988, 7.695, 20.925], [8.734, 5.211, 22.686], [1.715, 7.664, 17.586], [8.775, 1.014, 19.15], [9.163, 8.268, 14.918], [5.237, 2.769, 22.738], [3.483, 5.168, 20.733], [10.36, 4.98, 18.617], [6.99, 6.835, 17.192], [6.985, 5.169, 20.73], [3.486, 2.446, 20.925], [5.235, 5.21, 22.688], [3.486, 3.917, 22.316], [8.739, 2.77, 22.742], [1.734, 1.334, 21.211], [8.625, 5.58, 15.719], [5.237, 8.02, 22.739], [6.987, 3.917, 22.314], [1.737, 5.212, 22.695], [3.277, 8.807, 13.336], [8.363, 3.232, 14.686], [3.604, 6.062, 15.162], [3.409, 3.504, 17.108], [4.485, 7.586, 15.091], [8.96, 2.217, 17.722], [7.336, 0.372, 14.806], [1.635, 7.969, 10.886], [8.661, 3.689, 18.69], [4.666, 4.786, 15.044], [1.29, 4.381, 12.066]]}, "structure_after_r2SCAN": {"cell_angstrom": [10.5, 10.5, 28.0], "elements": "Si O Si Si Si O O O O Si O O Si O O O O O Si O O Si O O Si Si O Si O Si O O O O Si O O Si O Si O O O Si Si O Si Si Si O Si O O O Si O O O O O O O O Si O O O O O Si O O O Hf Hf Hf Hf Hf Hf O Hf O Hf O O O O O Hf Hf O O O O Hf O O O Hf O O O O O Hf O O O O Hf Hf Hf Hf O O O O O O O O Hf O Hf O O O Hf O O O O Hf O O O O Hf O Hf O O Hf O La O Ge O O Ge La O O O O", "tags": "11110110001110111110001100100110001001000111100100111100011001000011011112122121111121212221122221111212121121221211221111211221112211222222122211111111111", "positions_angstrom": [[0.024, 7.941, 11.45], [2.471, 6.505, 16.59], [6.016, 7.644, 11.576], [2.135, 7.048, 9.5], [8.864, 7.868, 6.416], [-0.105, 4.803, 14.303], [10.523, 9.159, 12.517], [5.533, 2.681, 6.754], [7.373, 4.471, 6.114], [2.384, 2.802, 8.969], [4.812, 10.568, 13.262], [9.589, 4.313, 10.305], [6.174, 4.664, 11.495], [10.433, 10.126, 8.644], [4.924, 10.28, 10.652], [8.582, 1.37, 9.794], [9.366, 7.945, 10.308], [3.281, 1.696, 9.77], [8.029, 7.454, 9.471], [9.747, 3.645, 5.465], [7.304, 3.575, 8.558], [9.928, 2.061, 5.845], [6.626, 6.176, 11.995], [-0.167, 6.568, 12.293], [4.35, 5.27, 8.873], [6.373, 3.944, 7.264], [1.316, 5.679, 9.763], [0.784, 9.171, 7.632], [3.167, 4.187, 8.754], [0.663, 4.401, 10.518], [4.427, 7.765, 11.778], [6.188, 0.344, 5.735], [8.029, 0.079, 7.58], [1.421, 7.861, 8.318], [0.725, 5.524, 13.141], [2.064, 2.247, 7.506], [4.922, 0.519, 8.087], [7.31, 2.005, 10.649], [10.311, 8.581, 6.495], [8.949, 4.845, 6.246], [3.718, 6.763, 8.953], [6.124, 9.77, 16.413], [6.642, 8.947, 12.381], [8.528, 4.544, 9.118], [4.713, 0.99, 9.596], [1.906, 10.106, 6.949], [2.13, 1.106, 6.372], [9.062, 4.42, 15.137], [5.07, 1.144, 6.587], [5.334, 5.141, 7.605], [5.816, 10.318, 12.037], [9.723, 3.854, 16.556], [5.901, 2.011, 9.871], [7.775, 5.878, 9.557], [7.746, 10.481, 5.974], [3.649, 1.097, 5.789], [9.071, 6.394, 5.741], [5.159, 4.908, 10.242], [7.407, 3.58, 11.103], [9.815, 1.931, 7.474], [0.899, 1.515, 5.374], [6.999, 0.99, 11.931], [9.45, 4.824, 7.803], [9.256, 0.728, 8.413], [8.181, 7.773, 7.901], [7.981, 8.925, 5.535], [5.556, 3.931, 12.767], [5.277, 2.497, 15.172], [8.751, 1.072, 5.257], [10.03, 9.274, 14.176], [6.657, 8.012, 10.088], [1.112, 3.001, 9.874], [1.082, 9.545, 18.58], [6.392, 9.632, 22.078], [6.125, 4.21, 14.698], [8.142, 7.048, 20.98], [4.64, 1.796, 20.977], [2.832, 5.377, 18.365], [4.64, 7.046, 20.981], [9.33, 0.193, 14.388], [6.283, 5.546, 18.32], [0.992, 8.92, 14.912], [8.356, 7.53, 16.375], [4.751, 9.549, 18.604], [1.139, 10.927, 22.448], [4.546, 4.299, 18.662], [9.895, 5.64, 20.5], [1.148, 6.8, 18.809], [9.891, 9.635, 22.079], [1.14, 7.046, 20.984], [9.887, 10.889, 20.495], [1.282, 1.561, 18.889], [6.116, 4.255, 16.791], [2.889, 10.884, 20.493], [9.891, 4.383, 22.081], [6.392, 2.91, 20.689], [1.138, 3.233, 22.505], [4.516, 6.821, 18.614], [4.805, 8.342, 16.959], [2.784, 1.43, 16.837], [8.183, 6.639, 18.714], [8.142, 8.484, 22.506], [9.855, 1.508, 17.139], [4.64, 10.925, 22.45], [6.44, 10.708, 18.321], [9.892, 8.165, 20.689], [1.022, 4.213, 18.553], [7.047, 1.729, 16.893], [8.139, 10.926, 22.454], [2.902, 10.597, 18.374], [8.142, 1.797, 20.979], [2.891, 9.633, 22.078], [9.714, 10.396, 18.454], [1.14, 8.486, 22.508], [4.7, 1.574, 18.679], [7.942, 9.448, 18.533], [6.393, 10.883, 20.494], [2.89, 8.159, 20.692], [2.888, 9.109, 16.965], [-0.759, 9.038, 16.928], [2.032, 6.324, 13.71], [4.532, 2.882, 17.081], [9.89, 2.917, 20.686], [1.177, 2.659, 17.27], [-0.404, 6.546, 16.723], [6.392, 8.159, 20.69], [8.138, 5.675, 22.451], [1.072, 8.146, 17.057], [8.197, 1.464, 18.968], [8.847, 8.164, 14.556], [4.641, 3.233, 22.503], [2.887, 5.632, 20.498], [9.847, 5.424, 18.398], [6.392, 7.053, 16.87], [6.388, 5.633, 20.495], [2.89, 2.91, 20.69], [4.639, 5.674, 22.453], [2.889, 4.381, 22.081], [8.142, 3.234, 22.507], [1.138, 1.798, 20.976], [7.953, 5.614, 15.323], [4.641, 8.484, 22.504], [6.391, 4.381, 22.079], [1.14, 5.676, 22.46], [3.011, 8.983, 13.132], [8.077, 3.262, 14.538], [3.243, 6.348, 15.014], [2.8, 3.919, 16.84], [4.049, 7.911, 14.916], [8.432, 2.616, 17.572], [7.11, 0.741, 14.672], [1.621, 7.944, 10.845], [8.158, 4.106, 18.495], [4.412, 5.171, 14.885], [1.128, 4.388, 12.066]]}, "run_times": ["melt and quench of 2 cells with the learned potential PET-MAD, 64 runs (155 atoms): 2,180 to 5,433 s each on 4 vCPUs (AMD EPYC, Intel Xeon).", "r²SCAN relaxation, 128 runs (155 atoms): 104 to 811 s each on 16 vCPUs (AMD EPYC, Intel Xeon).", "HSE06 single point, 4 runs (155 atoms): 494 to 588 s each on 16 vCPUs (AMD EPYC)."]}